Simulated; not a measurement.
{"material": "amorphous Sb₃₇Ge₂₄Se₃₉", "nominal_atomic_percent": {"Ge": 24.0, "Sb": 37.0, "Se": 39.0}, "how_its_cells_were_made": "A learned potential (a NEP) cooled 6 melts of about 99 atoms (starting temperature 1200 K) at 0.7 K/ps, under 0.3 GPa, and another, PET-MAD, annealed them. VASP, in r²SCAN+rVV10 without spin, then relaxed each glass's atoms and volume at 0 K. The melts were cooled under a load, which was chosen to bring six trial glasses near their measured densities. So fast a quench leaves more disorder than a real glass has, and the composition may really crystallise or unmix.", "cell": "Number 6 of 6. One cell's values scatter about the glass's.", "atoms_in_the_cell": {"Ge": 24, "Sb": 36, "Se": 38}, "structure": {"method": "A learned potential's quench, last relaxed in r²SCAN+rVV10 by our DFT code.", "cubic_cell_side_angstrom": 14.2, "positions_angstrom": {"Ge": [[12.96, 3.28, 0.35], [6.27, 2.89, 13.75], [9.08, 10.02, 10.37], [0.59, 10.51, 8.5], [3.29, 10.39, 12.76], [9.03, 11.22, 8.08], [5.91, 0.87, 1.03], [7.44, 11.61, 13.54], [3.65, 11.94, 0.49], [4.49, 4.67, 4.08], [1.7, 4.5, 2.29], [8.79, 7.75, 13.7], [12.45, 2.39, 4.15], [6.67, 9.54, 2.2], [6.81, 9.22, 13.99], [10.66, 4.34, 0.53], [2.03, 7.06, 8.86], [10.48, 0.75, 0.45], [13.63, 6.5, 3.53], [11.63, 11.62, 8.78], [8.6, 12.14, 1.52], [10.67, 0.12, 6.85], [8.94, 7.6, 7.47], [5.5, 13.2, 13.67]], "Sb": [[0.1, 4.2, 10.81], [6.03, 1.4, 5.39], [6.84, 2.72, 11.15], [13.42, 13.96, 6.95], [10.13, 6.75, 1.65], [4.57, 8.08, 13.08], [4.84, 10.37, 5.8], [4.94, 14.11, 11.27], [2.66, 13.13, 4.64], [13.9, 11.78, 13.22], [8.22, 5.51, 5.67], [5.72, 7.74, 10.42], [0.23, 12.34, 3.25], [4.24, 6.58, 2.09], [1.07, 13.25, 11.14], [13.26, 4.88, 6.65], [9.36, 12.53, 11.88], [7.02, 13.68, 3.05], [10.34, 4.22, 12.07], [7.89, 5.65, 12.15], [3.28, 13.93, 7.53], [9.03, 3.48, 7.56], [4.45, 4.34, 10.98], [12.14, 7.65, 9.1], [2.4, 2.56, 9.96], [0.73, 9.57, 2.28], [12.15, 7.93, 14.18], [2.57, 1.19, 12.48], [3.36, 11.73, 10.39], [6.9, 3.65, 3.8], [1.38, 13.33, 0.78], [4.26, 6.4, 6.13], [3.45, 2.12, 4.25], [7.86, 13.3, 9.51], [4.98, 11.52, 2.97], [12.82, 13.95, 9.79]], "Se": [[0.73, 3.75, 13.27], [8.63, 0.68, 13.23], [3.74, 8.68, 8.98], [3.63, 1.4, 1.76], [10.33, 9.55, 13.27], [2.68, 5.07, 7.77], [11.81, 5.01, 4.37], [1.27, 5.51, 4.61], [5.48, 12.5, 7.13], [4.02, 3.76, 13.51], [7.28, 4.88, 0.46], [8.84, 10.21, 2.93], [6.28, 5.46, 7.44], [9.54, 12.45, 5.98], [9.89, 0.73, 9.06], [11.3, 4.45, 8.39], [6.63, 10.18, 10.56], [0.1, 6.21, 1.3], [3.03, 8.69, 3.26], [12.08, 6.19, 12.18], [1.06, 9.6, 12.86], [6.36, 7.47, 3.36], [9.45, 7.62, 10.0], [4.57, 2.02, 7.55], [1.22, 6.58, 11.02], [10.0, 2.52, 1.98], [2.27, 10.84, 5.9], [7.57, 9.56, 6.94], [14.08, 2.51, 6.17], [13.17, 8.74, 4.06], [12.46, 1.19, 13.43], [10.85, 12.94, 1.64], [9.86, 2.02, 5.57], [13.06, 11.26, 6.77], [0.05, 2.53, 2.29], [0.47, 8.2, 7.47], [12.73, 9.98, 10.24], [11.15, 8.44, 6.86]]}}, "density": {"method": "The volume that VASP's r²SCAN+rVV10 gave after the learned potential's quench.", "known_error": "It was about 4% under the measured density in 32 chalcogenide glasses and films.", "g_per_cm3": 5.29}, "thermal_conductivity": {"method": "Calculated by the harmonic theory of Allen and Feldman, in r²SCAN+rVV10 without spin, by our plane-wave PAW DFT code. That relaxed the cell's atoms again at its volume, to 0.003 eV/Å, and found its force constants by perturbation theory, at 300 eV and Γ. They were interpolated to 4×4×4 wavevectors. The long-ranged forces of the Born charges are left out in this cell, where the filled and empty levels at that k-point, which may be a defect's, lie within 0.5 eV, and the levels there are smeared by 0.05 eV. A mode's diffusivity sums its couplings to the others by the heat flux, and we gave that sum's delta function a Gaussian's standard deviation of 0.38 meV, which is four spacings of the lower half of the modes. The modes have Bose–Einstein statistics, and the structure is frozen at every temperature. Anharmonicity, the long free paths of sound waves, any electrons' heat and a film's interfaces are left out.", "known_error": "It usually reads low, and it failed its check on changes. For about 35 chalcogenide glasses and films at room temperature, it gave a median of about 0.75 of the measured value, and 0.6 to 1.15 for eight in ten. Most bulk selenides read about 0.7, as did Ge₂Sb₂Te₅, the best-measured film, while one laboratory's films and two Te-rich glasses mostly read high. It followed the changes among bulk Ge–Ga–Se glasses, but among like tellurides it did worse than assuming none. Other temperatures are unchecked, and many such glasses soften or crystallise below 600 K.", "at_300_k_w_per_m_k": 0.146, "along_x_y_and_z_at_300_k_w_per_m_k": [0.142, 0.173, 0.122], "by_temperature_w_per_m_k": {"100 K": 0.134, "150 K": 0.141, "200 K": 0.143, "250 K": 0.145, "300 K": 0.146, "400 K": 0.146, "500 K": 0.147, "600 K": 0.147}}, "run_times": ["r²SCAN+rVV10 relaxation, perturbation theory and Allen–Feldman sums in our DFT code (98 atoms): 851 s on 16 vCPUs (AMD EPYC)."]}